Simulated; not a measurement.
{"formula": "ThRu2Si2", "space_group": "I4/mmm", "property": "Bader charges", "method": {"name": "r²SCAN, with Bader's analysis of the density", "program": "our DFT code", "known_error": "In our tests on over 100 crystals, our DFT code's and VASP's mean charges of an element differed by 0.01 e in the median, and by about 0.3 e at most, in perchlorates, where our DFT code's match a calculation with all the electrons."}, "notes": ["A Bader charge is not an oxidation state: in a salt it's usually smaller, and in an alloy it also counts how the atoms share the space.", "Our own script averages the atoms' charges, and gives any maximum of the density on a bond between two like atoms of a non-metal or metalloid to those atoms.", "Electrons between the atoms, as in an electride, count as an atom's unless the density has a maximum there.", "The values leave out spin–orbit coupling."], "structure": {"cell": {"a": 4.209, "c": 9.744}, "sites": [["Th", "2a", 0, 0, 0], ["Ru", "4d", 0, 0.5, 0.25], ["Si", "4e", 0, 0, 0.3664]], "relaxed_in": "r²SCAN", "starting_structure": "a calculated one from the Materials Project"}, "values": {"mean_charges_e": {"Th": 1.9, "Ru": -1.07, "Si": 0.12}, "mean_basin_volumes_Å3": {"Th": 20.8, "Ru": 18.7, "Si": 14.1}}, "ground_state": {"method": "r²SCAN", "program": "our DFT code", "energy_above_hull_meV_per_atom": 0, "magnetic_order": "none"}, "run_times": {"this_property": ["Our DFT code, r²SCAN single point with Bader charges (5 atoms, 1,125 k-points): 14 s on 4 vCPUs (AMD EPYC)."]}}